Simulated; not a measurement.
{"formula": "C9H12ClCuN5O6", "space_group": "P-1", "property": "orbital make-up of the electronic states", "method": {"name": "r²SCAN+rVV10, with Löwdin's projections of the states", "program": "our DFT code", "known_error": "In our tests on 61 crystals, our DFT code and VASP agreed within 0.05 eV on a centre and 1 point on a share nine times in ten, but another choice of orbitals often changes a share by 10 to 60% of itself, and typically moves a centre by 0.1 eV, or by 0.3 for an early metal's d and 0.7 for a metal's p."}, "notes": ["Our DFT code projects the states on free atoms' orbitals, made orthogonal by Löwdin's method, and our own script averages over energy, so counts and shares are approximate.", "A shell's centre is the mean energy of the middle 80% of its filled states, over all its element's atoms, and its marks are the means around their 10% and 90% points. Its count includes its share of the bonds, so a formally empty shell has one too.", "Energies are from the valence-band top, and states are counted down to −12 eV. A shell may have gaps between its marks, so its centre is a mean and needn't be a level. Weight in a distant band can pull a mark far out, and the centre too.", "The shares of the highest filled and the lowest empty state are means over any states that are degenerate with them. Those within 0.3 eV can differ, since a flatter band nearby can outweigh that state.", "The rest of the states lies in shells that aren't named, such as most elements' outer s, or in no orbital, as between the atoms. Most metals' empty p shells aren't projected on, so their neighbours' counts and shares take in part of that weight.", "The remaining notes are on the crystal's structure and ground state.", "Without a U, the gap in r²SCAN+rVV10 of a compound with moments on an open d shell can be several times too narrow.", "r²SCAN+rVV10 can choose the wrong magnetic order, or give one to a crystal that really has none."], "caution": "Some of these results are doubtful; see the notes after them.", "structure": {"cell": {"a": 6.745, "b": 6.991, "c": 15.762, "alpha": 85.49, "beta": 86.89, "gamma": 65.42}, "sites": [["Cu", "1a", 0, 0, 0], ["Cu", "1d", 0.5, 0, 0], ["C", "2i", 0.0492, 0.1445, 0.8178], ["C", "2i", 0.06, 0.214, 0.6361], ["C", "2i", 0.0643, 0.234, 0.544], ["C", "2i", 0.0607, 0.2636, 0.3683], ["C", "2i", 0.1314, 0.7086, 0.5866], ["C", "2i", 0.1276, 0.7249, 0.4985], ["C", "2i", 0.254, 0.2099, 0.4967], ["C", "2i", 0.2542, 0.2226, 0.4087], ["C", "2i", 0.3808, 0.1216, 0.8156], ["O", "2i", 0.1253, 0.6572, 0.9318], ["O", "2i", 0.2768, 0.9218, 0.0525], ["O", "2i", 0.2733, 0.3462, 0.0526], ["O", "2i", 0.42, 0.7274, 0.7455], ["O", "2i", 0.413, 0.5994, 0.286], ["O", "2i", 0.4622, 0.5191, 0.1535], ["N", "2i", 0.1198, 0.1009, 0.8959], ["N", "2i", 0.2101, 0.16, 0.7654], ["N", "2i", 0.2295, 0.1841, 0.6781], ["N", "2i", 0.3278, 0.0868, 0.8945], ["N", "2i", 0.4852, 0.4621, 0.2329], ["H", "2i", 0.0934, 0.773, 0.3333], ["H", "2i", 0.1099, 0.8344, 0.2012], ["H", "2i", 0.185, 0.542, 0.9766], ["H", "2i", 0.1407, 0.3332, 0.0752], ["H", "2i", 0.2488, 0.6345, 0.893], ["H", "2i", 0.279, 0.6749, 0.6204], ["H", "2i", 0.2749, 0.7042, 0.4615], ["H", "2i", 0.3381, 0.779, 0.0776], ["H", "2i", 0.3386, 0.3872, 0.0978], ["H", "2i", 0.4012, 0.1803, 0.53], ["H", "2i", 0.3998, 0.2035, 0.371], ["H", "2i", 0.4668, 0.8781, 0.2081], ["Cl", "2i", 0.0593, 0.2836, 0.2576]], "relaxed_in": "r²SCAN+rVV10", "starting_structure": "a measured one from the Crystallography Open Database"}, "values": {"filled_shells": {"Cu 3d": {"electrons_per_atom": 9.2, "centre_eV": -1.78, "lower_mark_eV": -4.5, "upper_mark_eV": -0.2}, "C 2p": {"electrons_per_atom": 2.7, "centre_eV": -5.65, "lower_mark_eV": -10.3, "upper_mark_eV": -1.7}, "O 2p": {"electrons_per_atom": 4.8, "centre_eV": -4.07, "lower_mark_eV": -8.5, "upper_mark_eV": -1.3}, "N 2p": {"electrons_per_atom": 2.9, "centre_eV": -5.99, "lower_mark_eV": -10.3, "upper_mark_eV": -2.1}, "H 1s": {"electrons_per_atom": 0.5, "centre_eV": -7.09, "lower_mark_eV": -10.4, "upper_mark_eV": -3.9}, "Cl 3p": {"electrons_per_atom": 5.1, "centre_eV": -3.74, "lower_mark_eV": -7.1, "upper_mark_eV": -2.0}}, "shares_within_0.3_eV_of_the_valence_band_top_percent": {"Cu 3d": 57, "O 2p": 28, "N 2p": 7, "C 2p": 1, "the rest": 7}, "shares_within_0.3_eV_of_the_conduction_band_bottom_percent": {"C 2p": 36, "Cu 3d": 30, "N 2p": 17, "O 2p": 9, "Cl 3p": 1, "the rest": 6}, "shares_of_the_highest_filled_state_percent": {"Cu 3d": 71, "O 2p": 20, "N 2p": 3, "the rest": 5}, "shares_of_the_lowest_empty_state_percent": {"Cu 3d": 48, "C 2p": 18, "N 2p": 13, "O 2p": 12, "the rest": 8}}, "ground_state": {"method": "r²SCAN+rVV10", "program": "our DFT code", "energy_above_hull_meV_per_atom": 378, "magnetic_order": "ferrimagnetic"}, "notes_on_the_results": {"notes": ["What a shell has below the lowest energy that is counted, as in the 2s bands of N, O and F, is left out, so its count can be short. That limit may run through a band here, so the marks and centres of C 2p, N 2p and H 1s may depend on it.", "The remaining notes are on the crystal's structure and ground state.", "Its opposed Cu moments are equal, as in an antiferromagnet, and it counts as ferrimagnetic only because no symmetry relates their sites."]}, "run_times": {"this_property": ["Our DFT code, r²SCAN+rVV10 single point with density of states (68 atoms, 48 k-points, 324-point k-mesh for the density of states, spin-polarised): 6.6 min on 16 vCPUs (AMD EPYC)."]}}